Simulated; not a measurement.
{"formula": "YBi2O4At", "space_group": "P4/mmm", "property": "electric field gradients and quadrupole couplings", "method": {"name": "r²SCAN", "program": "dft", "known_error": "In our tests on 74 crystals, 83 quadrupole couplings of various elements lay typically 10% from the measured ones, and within 25% four times in five, though small ones can be far off."}, "notes": ["The gradients are for atoms at rest. Vzz is the tensor's principal value of largest size. A coupling is the size of eQVzz/h, for the isotope's tabulated quadrupole moment Q (Stone, IAEA, INDC(NDS)-0833, 2021, and for Bi arXiv:2503.19488). The gradients are calculated with harder PAW data than usual, which can change the gradients at elements other than Bi by about a tenth.", "Spin–orbit coupling is left out, which can move the gradients at and beside Bi and At. In our tests it moved some heavy elements' by next to nothing, and Bi's in Bi₂Se₃ by over half.", "The remaining notes are on the crystal's structure and ground state.", "Nearly all the compounds of At from which the hull is built are copies of like elements' compounds, so a missing competing phase is likelier than usual.", "Spin–orbit coupling, left out unless a result names it, is strong in At. In our r²SCAN tests it raised four astatides' formation energies by 0.2 eV per At atom, lowered KAtF₄'s by as much, and narrowed the astatides' gaps by up to 0.9 eV.", "The ground state's two gaps alone don't show whether spin–orbit coupling has inverted the bands.", "With spin–orbit coupling a gap in r²SCAN is usually too narrow, unless the bands are inverted, so it needn't be nearer the real one than the gap without."], "structure": {"cell": {"a": 3.924, "c": 9.844}, "sites": [["Y", "1a", 0, 0, 0], ["Bi", "2h", 0.5, 0.5, 0.2496], ["O", "4i", 0, 0.5, 0.1392], ["At", "1b", 0, 0, 0.5]], "relaxed_in": "r²SCAN", "starting_structure": "a guess, made by putting other elements into another crystal's structure, with its cell estimated from like compounds, by learned potentials and a fit to DFT's volumes"}, "values": {"sites": {"Y": {"Vzz_1e21_V_per_m2": -1.21, "asymmetry": 0.0}, "Bi": {"Vzz_1e21_V_per_m2": -20.7, "asymmetry": 0.0, "Vzz_axis": "along c", "isotope": "209Bi", "quadrupole_coupling_size_MHz": 211, "highest_NQR_line_MHz": 35.2}, "O": {"Vzz_1e21_V_per_m2": 6.61, "asymmetry": 0.77, "isotope": "17O", "quadrupole_coupling_size_MHz": 4.09, "highest_NQR_line_MHz": 1.12}, "At": {"Vzz_1e21_V_per_m2": 34.9, "asymmetry": 0.0}}}, "ground_state": {"method": "r²SCAN", "program": "dft", "energy_above_hull_meV_per_atom": 0, "magnetic_order": "none"}, "notes_on_the_results": {"notes": ["By Löwdin's projections, Bi's p orbital along the axis of Vzz holds 0.69 electrons, and the two across it 0.56 each on average. These counts move charge from anions to cations, so they compare only between sites with like neighbours, and to about 0.03 electron. In our tests an imbalance of under 0.2 electron followed the gradient poorly.", "The remaining notes are on the crystal's structure and ground state.", "At its size, the gap in r²SCAN is typically 20 to 40% too narrow, by our tests, and can be under half the real one."]}, "run_times": {"this_property": ["r²SCAN single point with electric field gradients (8 atoms, 256 k-points, 800 eV cutoff): 29 s on 4 vCPUs (Intel Xeon).", "r²SCAN single point (8 atoms, 256 k-points): 23 s on 4 vCPUs (Intel Xeon).", "Together these used 3.5 vCPU-minutes."]}}